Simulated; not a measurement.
{"formula": "Ni6ZnAl", "space_group": "P4/mmm", "property": "optical response and colour of a metal", "method": {"name": "r²SCAN", "program": "dft", "known_error": "In our tests on 21 metals, its reflectance near 633 nm missed the measured one by 4 percentage points in the median, but by 19 to 28 in copper, TiN and AuAl₂, and in an earlier test by 38 in VN."}, "notes": ["The spectrum is that of independent particles, without local fields or spin–orbit coupling. The free electrons' damping isn't calculated, but taken as 0.1 eV. The transitions between bands are smeared by 0.1 eV, and their lifetimes, which would smooth peaks and dips, are left out.", "A reflectance is a flat surface's at normal incidence, and the colour is that of its mirror reflection in daylight. They and ε are means over polarisations. The film is free-standing and has that mean ε, and the sunlight is AM1.5G. The sphere is far smaller than the wavelength, and a value for a range is a mean over photon energy.", "These are the figures of the magnetic order that is given, and can change much with that order. The plasma energy and colour can be far off if the moments are false.", "The lowest plasmon is taken as the first energy at which ε₁ rises through zero with an ε₂ under 2, or under 5 if that zero is sharp. The strongest peak of energy loss can lie far higher. Over 8 eV ε₁ often grazes zero, so the plasmon can be many eV wide, and another zero could have counted. Its energy hasn't been tested against measurement.", "The remaining notes are on the crystal's structure and ground state.", "r²SCAN can give a metal moments that are too large, or that the real one lacks, and can choose the wrong order."], "structure": {"cell": {"a": 3.528, "c": 7.067}, "sites": [["Ni", "1a", 0, 0, 0], ["Ni", "1b", 0, 0, 0.5], ["Ni", "4i", 0, 0.5, 0.2511], ["Zn", "1c", 0.5, 0.5, 0], ["Al", "1d", 0.5, 0.5, 0.5]], "relaxed_in": "r²SCAN", "starting_structure": "a calculated one from the Alexandria database"}, "values": {"unscreened_plasma_energy_of_free_electrons_eV": 4.93, "least_unscreened_plasma_energy_over_polarisations_eV": 4.73, "polarisation_of_plasmon_and_onset": "none, as they are those of the mean ε", "lowest_plasmon_eV": 13.59, "interband_onset_eV": null, "reflectance_percent": {"450 nm": 62, "550 nm": 66, "633 nm": 67, "650 nm": 68}, "permittivity_at_633_nm": {"ε1": -12, "ε2": 22}, "interband_ε2": {"0.5 eV": 34, "0.75 eV": 58, "1 eV": 61, "1.25 eV": 46, "1.5 eV": 34, "2 eV": 21, "3 eV": 9.3, "5 eV": 7.4}, "plasmonic_quality_−ε1/ε2_at_633_nm": 0.53, "colour_CIELAB": {"L*": 85, "a*": -1, "b*": 3, "C*": 4}, "sunlight_absorbed_by_an_opaque_piece_percent": 32, "daylight_through_a_10_nm_film_percent": 21, "width_of_hyperbolic_range_eV": 0.0, "absorption_of_a_small_sphere_in_water_um2_per_um3": {"400 to 700 nm": 17, "700 to 1350 nm": 3.4}, "mean_interband_ε2_from_800_to_2500_nm": 49}, "ground_state": {"method": "r²SCAN", "program": "dft", "energy_above_hull_meV_per_atom": 11, "magnetic_order": "ferromagnetic"}, "notes_on_the_results": {"notes": ["The free electrons' plasma energy is 4.93 eV (5.0 across c and 4.7 along c). The mean ε₁ first rises through zero at 0.67 eV, but with an ε₂ of 57 that is too damped to count as a plasmon. The lowest zero that is sharp, or has little loss, is the plasmon at 13.59 eV.", "Up to 8 eV, the mean ε₂ of the transitions between bands has local peaks of 63 at 0.9 eV and 8.6 at 4.3 eV. It is already over 1 at 0.3 eV, the lowest energy that is looked at, so no onset is given. A clear window, in which it stays under 1 just above the plasmon, is looked for only where the plasmon lies under 5 eV.", "Between 0.5 and 5 eV, a small sphere of it in water absorbs with its most prominent peak at 3.68 eV, where its cross-section for each volume is 60 μm² per μm³ and ε is −2.1 + 6.2i for the polarisation that absorbs most. The sphere's plasmon needs ε₁ near −3.5 and a small ε₂.", "From 0.84 eV to 0.90 eV, ε₁ is negative for one polarisation and positive for another. But to count as hyperbolic it has to be larger in size than ε₂ in both, and no such range is 0.05 eV wide. Within that stretch it comes nearest at 0.87 eV, where ε is −2.5 + 67i across c and 2.9 + 70i along c."]}, "run_times": {"this_property": ["r²SCAN single point with independent-particle optics (8 atoms, 968 k-points, 484-point k-mesh for the optics, 125 bands, k·p interpolation between the k-points, spin-polarised): 2.1 min on 4 vCPUs (AMD EPYC)."]}}